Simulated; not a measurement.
{"material": "amorphous SiO₂/largely crystalline HfO₂ with an oxide layer of 75% Ti and 25% Hg", "family": "dipole layers between amorphous silica and largely crystalline hafnia", "design": {"dopant": "Ti", "codopant": "Hg", "share": 25}, "added_cations_1e14_per_cm2": {"Hg": 1.81, "Ti": 5.44}, "method": "Learned potentials made this structure. NEP89 quenched the two films, and PET-MAD relaxed them, and then, with every mass set to 25 u, melted the middle of the stack at 5000 K, held it at 3200 K for 4.5 ps, cooled it to 1400 K in 9 ps and then to 100 K, and relaxed it. r²SCAN at 500 eV (PAW, Γ point, dipole correction) then relaxed it for up to 12 steps, towards 0.12 eV/Å. Atoms tagged 0 stayed where the potentials put them, and those tagged 2 moved as one body. The undoped stacks' and crystalline oxides' values were calculated beforehand in the DFT code, with the same PAW files. A threshold shift is the vacuum step of a blank, which is the same stack with a layer of HfO₂, less this stack's.", "check_against_measurements": "This method missed its check: for six elements, differences between mean shifts were 0.32 V off, where 0.25 was allowed and predicting no change gives 0.44. That supports a large change's direction, and not its size. The other quantities are unchecked. No measured shift was compared for Hg. Measured with Ti alone, in other stacks: about +0.25 V for 1 nm of its oxide (Maeng et al., Applied Physics Letters 96, 082905, 2010).", "limits": "There is no silicon channel, gate metal or fixed charge, and the layer was put at the interface by hand. The potentials have no explicit long-range electrostatics. PET-MAD's energies favour large dipoles more than r²SCAN's do, so it probably exaggerates differences between layers. The slab's free faces can set its gap. The melt's height is fixed by an assumed volume for each oxide, which the added thickness mostly repeats.", "note": "This is one small glass. Its step scatters from glass to glass by 0.6 to 1.2 V, depending on the layer, so only the mean of many is a prediction. A state's shares are as the DFT code divides it among the atoms, and another division would give other shares.", "zero_of_the_shifts": "The blank only adds HfO₂ to HfO₂, which should shift nothing, yet its vacuum step lies 0.26 ± 0.05 V from that of the stack with no layer, for an unknown cause. So the zero of these shifts is unsure by about that much, and those from the blank were mostly more negative than the measured ones.", "threshold_shift_of_all_cells_V": {"mean": -0.39, "standard_error": 0.068, "cells": 112, "mean_from_the_stack_with_no_layer": -0.12}, "r2SCAN": {"vacuum_step_hafnia_less_silica_eV": -1.507, "slab_gap_eV": 2.89, "highest_filled_state_shares": {"O": 0.96, "Si": 0.0, "Hf": 0.04, "Ti": 0.0, "Hg": 0.0}, "lowest_empty_state_shares": {"O": 0.21, "Si": 0.0, "Hf": 0.02, "Ti": 0.66, "Hg": 0.1}, "threshold_shift_V": 0.362, "largest_force_left_eV_per_angstrom": 0.098, "dopants": {"Hg": {"effective_coordination_number": 2.14, "oxygen_bond_angstrom": 2.053, "share_of_its_oxygens_on_Si": 0.25, "share_of_its_oxygens_on_Hf": 0.0}, "Ti": {"effective_coordination_number": 4.37, "oxygen_bond_angstrom": 1.872, "share_of_its_oxygens_on_Si": 0.38, "share_of_its_oxygens_on_Hf": 0.46}}, "Si_O_Si_bridges": 43, "oxygens_on_one_Si": 10, "O_O_bonds": 0}, "structure_from_the_learned_potentials": {"cell_angstrom": [10.5, 10.5, 29.0], "elements": "O O O O O O O O O Si O O Si Si O Si Si Si O O O O O O O Si O O O O O Si O O O O O O O O O O Si Si Si O Si O O O Si O O O Si Si O O Si Si Si O Si O Si Si O O Si O Si Si O Hf O O Hf Hf Hf O O Hf Hf O O O O Hf O O O O Hf Hf Hf Hf Hf O O O O Hf Hf O O O Hf O Hf O O O Hf Hf O O Hf O O Hf O Hf O O O Hf Hf O O O O O O Hf O O O O O O O O O O O O O Ti Ti O O O Ti O Ti O O O O Ti O Hg Ti O O Hg", "tags": "0110111011010100010100100010011100100001110011011111110100010000010011112111221212211112112211111122211222221222112122222212122111112212221211111111111111111111111111", "positions_angstrom": [[2.528, 2.356, 7.826], [2.877, 7.718, 10.923], [9.632, 0.405, 10.847], [9.384, 2.866, 5.553], [2.497, 2.628, 12.263], [0.137, 4.418, 12.067], [9.684, 9.761, 13.413], [5.701, 1.542, 8.211], [4.034, 2.206, 10.162], [1.596, 7.721, 9.969], [9.777, 0.232, 5.823], [0.649, 6.55, 10.555], [1.121, 2.605, 8.6], [9.432, 0.573, 12.471], [4.651, 5.591, 5.283], [5.046, 5.304, 8.437], [5.757, 1.38, 6.598], [9.836, 9.63, 9.863], [10.267, 6.33, 7.638], [7.918, 1.057, 12.715], [6.161, 8.542, 7.941], [0.676, 4.146, 8.443], [4.224, 8.755, 12.756], [8.3, 8.687, 6.271], [2.06, 7.514, 8.424], [2.782, 2.344, 6.207], [3.016, 0.166, 11.343], [6.246, 7.569, 5.498], [6.214, 5.723, 7.406], [8.911, 8.51, 10.52], [0.873, 9.161, 10.002], [2.993, 7.666, 12.538], [2.756, 3.814, 5.519], [6.211, 10.37, 6.124], [6.589, 2.111, 10.666], [10.495, 1.789, 7.758], [9.468, 9.701, 8.277], [2.093, 6.323, 6.114], [4.251, 1.66, 5.985], [5.031, 9.292, 10.199], [1.384, 1.987, 10.061], [6.731, 7.358, 10.491], [6.706, 8.83, 6.444], [8.045, 3.649, 6.139], [4.446, 9.893, 11.593], [3.425, 6.17, 12.977], [3.29, 5.213, 6.102], [6.932, 3.955, 16.184], [10.434, 1.734, 12.983], [4.727, 6.694, 9.214], [2.728, 1.723, 10.944], [5.583, 4.057, 9.284], [5.423, 0.458, 12.327], [8.849, 6.392, 11.992], [1.117, 7.121, 7.153], [6.526, 1.65, 12.216], [1.428, 1.684, 5.558], [7.371, 4.934, 5.311], [9.78, 4.975, 8.405], [9.996, 5.602, 11.18], [6.162, 5.963, 5.8], [6.855, 2.518, 6.163], [9.676, 9.382, 6.706], [8.59, 4.231, 7.579], [10.389, 1.69, 6.127], [5.682, 7.997, 9.423], [3.717, 4.89, 7.632], [0.492, 8.458, 6.461], [3.082, 5.4, 14.367], [9.187, 5.06, 9.882], [5.487, 2.465, 9.533], [7.959, 7.664, 11.491], [3.5, 9.103, 23.717], [0.428, 2.794, 17.097], [8.584, 0.133, 18.011], [7.02, 0.133, 20.043], [1.751, 2.702, 23.287], [1.752, 7.951, 23.284], [8.826, 5.117, 15.972], [7.003, 6.662, 23.653], [1.769, 3.082, 19.11], [3.5, 5.287, 22.186], [5.251, 7.95, 23.285], [1.838, 8.571, 17.793], [6.956, 7.92, 19.792], [9.558, 2.937, 18.512], [7.044, 2.603, 19.465], [0.005, 0.038, 22.186], [0.118, 5.809, 16.488], [3.635, 9.742, 15.999], [10.499, 3.853, 23.71], [5.25, 9.418, 21.897], [1.778, 1.184, 19.498], [5.332, 1.357, 19.563], [5.16, 6.888, 19.543], [10.259, 9.379, 17.774], [6.641, 4.238, 18.348], [0.031, 8.515, 15.966], [0.002, 6.664, 23.653], [3.503, 1.413, 23.659], [1.752, 4.167, 21.895], [8.799, 6.724, 19.482], [7.025, 9.272, 18.329], [8.754, 9.422, 21.893], [1.754, 1.44, 21.705], [8.755, 6.692, 21.699], [8.751, 2.7, 23.28], [0.002, 9.105, 23.711], [8.748, 1.461, 19.524], [6.998, 3.851, 23.706], [5.248, 1.439, 21.699], [7.002, 1.412, 23.65], [3.23, 4.356, 18.361], [1.678, 7.077, 19.629], [5.251, 6.69, 21.701], [10.499, 0.367, 20.049], [5.25, 2.701, 23.28], [8.751, 4.17, 21.892], [8.757, 1.442, 21.697], [0.001, 5.286, 22.185], [1.754, 6.689, 21.701], [7.002, 0.035, 22.184], [4.753, 3.004, 18.576], [3.501, 3.854, 23.712], [7.503, 9.298, 15.538], [7.0, 5.287, 22.184], [3.501, 0.036, 22.19], [5.417, 0.078, 18.042], [8.549, 6.665, 14.812], [6.917, 5.412, 20.02], [4.839, 1.878, 15.544], [3.556, 0.393, 20.143], [1.754, 9.415, 21.893], [8.753, 7.954, 23.281], [10.46, 8.161, 19.462], [3.501, 6.662, 23.656], [0.002, 1.412, 23.656], [5.249, 4.168, 21.89], [3.529, 8.133, 19.59], [7.002, 9.103, 23.71], [1.843, 1.342, 14.96], [0.013, 5.71, 20.046], [3.448, 5.492, 20.089], [8.274, 5.43, 17.897], [6.18, 2.865, 13.246], [4.436, 4.634, 14.84], [8.617, 8.075, 17.868], [1.012, 3.208, 13.114], [3.753, 9.337, 17.915], [5.051, 5.462, 18.062], [2.517, 3.153, 16.736], [1.652, 8.136, 13.282], [3.162, 1.438, 16.175], [2.992, 0.668, 17.877], [5.666, 3.34, 14.924], [1.849, 4.371, 14.266], [9.821, 3.404, 15.599], [0.578, 0.876, 17.574], [7.51, 8.364, 12.876], [8.603, 8.452, 14.39], [2.712, 6.585, 15.42], [1.589, 9.992, 14.106], [1.33, 7.094, 16.446], [2.083, 6.02, 17.967], [5.28, 8.166, 17.79], [5.507, 9.512, 15.215]]}, "structure_after_r2SCAN": {"cell_angstrom": [10.5, 10.5, 29.0], "elements": "O O O O O O O O O Si O O Si Si O Si Si Si O O O O O O O Si O O O O O Si O O O O O O O O O O Si Si Si O Si O O O Si O O O Si Si O O Si Si Si O Si O Si Si O O Si O Si Si O Hf O O Hf Hf Hf O O Hf Hf O O O O Hf O O O O Hf Hf Hf Hf Hf O O O O Hf Hf O O O Hf O Hf O O O Hf Hf O O Hf O O Hf O Hf O O O Hf Hf O O O O O O Hf O O O O O O O O O O O O O Ti Ti O O O Ti O Ti O O O O Ti O Hg Ti O O Hg", "tags": "0110111011010100010100100010011100100001110011011111110100010000010011112111221212211112112211111122211222221222112122222212122111112212221211111111111111111111111111", "positions_angstrom": [[2.528, 2.356, 7.826], [2.889, 7.804, 10.903], [9.604, 0.46, 10.783], [9.384, 2.866, 5.553], [2.534, 2.694, 12.247], [0.155, 4.455, 12.059], [9.691, 9.798, 13.293], [5.701, 1.542, 8.211], [4.059, 2.243, 10.155], [1.603, 7.761, 9.961], [9.777, 0.232, 5.823], [0.672, 6.588, 10.567], [1.121, 2.605, 8.6], [9.443, 0.641, 12.405], [4.651, 5.591, 5.283], [5.046, 5.304, 8.437], [5.757, 1.38, 6.598], [9.836, 9.659, 9.851], [10.267, 6.33, 7.638], [7.948, 1.15, 12.707], [6.161, 8.542, 7.941], [0.676, 4.146, 8.443], [4.246, 8.814, 12.749], [8.3, 8.687, 6.271], [2.06, 7.514, 8.424], [2.782, 2.344, 6.207], [3.055, 0.213, 11.335], [6.246, 7.569, 5.498], [6.214, 5.723, 7.406], [8.92, 8.533, 10.502], [0.874, 9.198, 9.995], [3.002, 7.752, 12.514], [2.756, 3.814, 5.519], [6.211, 10.37, 6.124], [6.631, 2.129, 10.627], [10.495, 1.789, 7.758], [9.468, 9.701, 8.277], [2.093, 6.323, 6.114], [4.251, 1.66, 5.985], [5.082, 9.3, 10.212], [1.4, 2.003, 10.065], [6.763, 7.322, 10.436], [6.706, 8.83, 6.444], [8.045, 3.649, 6.139], [4.486, 9.941, 11.582], [3.408, 6.24, 12.916], [3.29, 5.213, 6.102], [6.936, 4.096, 16.112], [10.477, 1.773, 12.905], [4.718, 6.698, 9.212], [2.755, 1.768, 10.939], [5.608, 4.068, 9.274], [5.459, 0.517, 12.308], [8.87, 6.439, 11.988], [1.117, 7.121, 7.153], [6.553, 1.715, 12.185], [1.428, 1.684, 5.558], [7.371, 4.934, 5.311], [9.78, 4.975, 8.405], [10.015, 5.64, 11.177], [6.162, 5.963, 5.8], [6.855, 2.518, 6.163], [9.676, 9.382, 6.706], [8.59, 4.231, 7.579], [10.389, 1.69, 6.127], [5.689, 7.991, 9.416], [3.717, 4.89, 7.632], [0.492, 8.458, 6.461], [3.091, 5.499, 14.322], [9.206, 5.089, 9.886], [5.509, 2.482, 9.517], [7.96, 7.68, 11.448], [3.469, 9.295, 23.621], [0.431, 2.942, 16.99], [8.558, 0.307, 17.925], [6.997, 0.324, 19.961], [1.72, 2.895, 23.191], [1.721, 8.144, 23.188], [8.814, 5.26, 15.891], [6.972, 6.854, 23.557], [1.766, 3.258, 19.008], [3.469, 5.48, 22.09], [5.22, 8.143, 23.189], [1.814, 8.737, 17.722], [6.937, 8.095, 19.726], [9.575, 3.101, 18.411], [7.034, 2.77, 19.318], [-0.026, 0.23, 22.09], [0.111, 5.961, 16.373], [3.629, 9.894, 15.936], [10.468, 4.045, 23.614], [5.219, 9.61, 21.801], [1.754, 1.37, 19.413], [5.317, 1.548, 19.473], [5.139, 7.062, 19.448], [10.235, 9.545, 17.671], [6.614, 4.422, 18.24], [0.04, 8.667, 15.884], [-0.029, 6.856, 23.557], [3.472, 1.605, 23.563], [1.721, 4.359, 21.799], [8.773, 6.905, 19.379], [7.001, 9.46, 18.278], [8.722, 9.614, 21.797], [1.722, 1.632, 21.609], [8.724, 6.885, 21.603], [8.72, 2.893, 23.184], [-0.029, 9.297, 23.615], [8.736, 1.646, 19.418], [6.967, 4.044, 23.61], [5.217, 1.631, 21.603], [6.971, 1.604, 23.554], [3.222, 4.539, 18.253], [1.646, 7.252, 19.534], [5.22, 6.882, 21.605], [10.477, 0.55, 19.949], [5.218, 2.894, 23.184], [8.72, 4.362, 21.796], [8.726, 1.634, 21.601], [-0.03, 5.479, 22.089], [1.723, 6.881, 21.606], [6.97, 0.227, 22.088], [4.737, 3.201, 18.515], [3.47, 4.046, 23.616], [7.498, 9.471, 15.42], [6.969, 5.479, 22.089], [3.47, 0.228, 22.094], [5.39, 0.262, 17.969], [8.502, 6.81, 14.753], [6.873, 5.585, 19.915], [4.858, 2.024, 15.492], [3.53, 0.582, 20.047], [1.723, 9.608, 21.797], [8.722, 8.146, 23.185], [10.428, 8.332, 19.359], [3.47, 6.854, 23.561], [-0.029, 1.604, 23.56], [5.218, 4.36, 21.794], [3.503, 8.309, 19.516], [6.971, 9.295, 23.614], [1.846, 1.495, 14.859], [-0.019, 5.893, 19.95], [3.422, 5.662, 19.987], [8.266, 5.597, 17.807], [6.187, 2.96, 13.17], [4.458, 4.76, 14.804], [8.575, 8.254, 17.778], [1.045, 3.257, 13.108], [3.716, 9.514, 17.852], [5.032, 5.657, 17.944], [2.525, 3.302, 16.647], [1.67, 8.237, 13.262], [3.158, 1.591, 16.085], [2.964, 0.836, 17.788], [5.694, 3.463, 14.848], [1.871, 4.457, 14.238], [9.81, 3.547, 15.501], [0.557, 1.03, 17.462], [7.455, 8.428, 12.788], [8.555, 8.574, 14.282], [2.74, 6.704, 15.359], [1.586, 10.11, 14.055], [1.326, 7.246, 16.352], [2.052, 6.188, 17.881], [5.257, 8.351, 17.734], [5.5, 9.617, 15.172]]}, "run_times": ["melt and quench of 2 cells with the learned potential PET-MAD, 64 runs (166 atoms): 3,304 to 5,383 s each on 4 vCPUs (AMD EPYC, Intel Xeon).", "r²SCAN relaxation, 123 runs (166 atoms): 114 to 1,283 s each on 16 vCPUs (AMD EPYC, Intel Xeon).", "HSE06 single point, 4 runs (166 atoms): 434 to 530 s each on 16 vCPUs (AMD EPYC)."]}